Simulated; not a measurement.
{"formula": "Fe2CrAl", "space_group": "P4mm", "property": "Bader charges", "method": {"name": "r²SCAN, with Bader's analysis of the density", "program": "our DFT code", "known_error": "In our tests on over 100 crystals, our DFT code's and VASP's mean charges of an element differed by 0.01 e in the median, and by about 0.3 e at most, in perchlorates, where our DFT code's match a calculation with all the electrons."}, "notes": ["A Bader charge is not an oxidation state: in a salt it's usually smaller, and in an alloy it also counts how the atoms share the space.", "Our own script averages the atoms' charges, and gives any maximum of the density on a bond between two like atoms of a non-metal or metalloid to those atoms.", "Electrons between the atoms, as in an electride, count as an atom's unless the density has a maximum there.", "The remaining notes are on the crystal's structure and ground state.", "r²SCAN puts the magnetic metals Cr, Fe and Co too low in energy beside many of their compounds, so one that has been made can seem unstable, most of all where that element is among its competing phases.", "r²SCAN can give a metal moments that are too large, or that the real one lacks, and can choose the wrong order."], "caution": "The crystal's structure or ground state is in some doubt; see the notes after the results.", "structure": {"cell": {"a": 4.061, "c": 2.997}, "sites": [["Fe", "2c", 0.5, 0, 0], ["Cr", "1a", 0, 0, 0.4413], ["Al", "1b", 0.5, 0.5, 0.5101]], "relaxed_in": "r²SCAN", "starting_structure": "a calculated one from the Alexandria database"}, "values": {"mean_charges_e": {"Fe": -0.88, "Cr": 0.38, "Al": 1.37}, "mean_basin_volumes_Å3": {"Fe": 15.2, "Cr": 11.5, "Al": 7.6}}, "ground_state": {"method": "r²SCAN", "program": "our DFT code", "energy_above_hull_meV_per_atom": 198, "magnetic_order": "antiferromagnetic"}, "notes_on_the_results": {"notes": ["The remaining notes are on the crystal's structure and ground state.", "The crystal's relaxation began in space group P4/mmm with 4 atoms in the primitive cell, and didn't keep that symmetry.", "Another structure of this formula, one from the Materials Project in space group Fm-3m, lies 21 meV per atom below the crystal."]}, "run_times": {"this_property": ["Our DFT code, r²SCAN single point with Bader charges (8 atoms, 864 k-points, spin-polarised): 3.0 min on 4 vCPUs (Intel Xeon)."]}}